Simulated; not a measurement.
{"formula": "GaPu3S6", "space_group": "Cmc2_1", "property": "orbital make-up of the electronic states", "method": {"name": "r²SCAN, with Löwdin's projections of the states", "program": "our DFT code", "known_error": "In our tests on 61 crystals, our DFT code and VASP agreed within 0.05 eV on a centre and 1 point on a share nine times in ten, but another choice of orbitals often changes a share by 10 to 60% of itself, and typically moves a centre by 0.1 eV, or by 0.3 for an early metal's d and 0.7 for a metal's p."}, "notes": ["Our DFT code projects the states on free atoms' orbitals, made orthogonal by Löwdin's method, and our own script averages over energy, so counts and shares are approximate.", "A shell's centre is the mean energy of the middle 80% of its filled states, over all its element's atoms, and its marks are the means around their 10% and 90% points. Its count includes its share of the bonds, so a formally empty shell has one too.", "Energies are from the valence-band top, and states are counted down to −12 eV, or −17 for Ga 4s, Ga 4p, Pu 6d and S 3p. A shell may have gaps between its marks, so its centre is a mean and needn't be a level. Weight in a distant band can pull a mark far out, and the centre too.", "In reality the 5f states of Pu are much changed by spin–orbit coupling and by correlation, which are left out, so their figures are only a rough guide.", "The shares of the highest filled and the lowest empty state are means over any states that are degenerate with them. Those within 0.3 eV can differ, since a flatter band nearby can outweigh that state.", "The rest of the states lies in shells that aren't named, such as most elements' outer s, or in no orbital, as between the atoms. Most metals' empty p shells aren't projected on, so their neighbours' counts and shares take in part of that weight.", "The d shell of Pu is wide enough to take in part of the neighbours' states, so its weight in the filled states can be too high.", "The remaining notes are on the crystal's structure and ground state.", "A partly filled 5f shell has several states in r²SCAN, and a calculation can end in one that is up to 0.1 eV per atom above the lowest, with another gap and another ranking of the magnetic orders.", "r²SCAN puts the filled 5f levels of plutonium too high and the empty ones too low, so the real gap may be much wider than r²SCAN's.", "r²SCAN can choose the wrong magnetic order, or give one to a crystal that really has none."], "caution": "The crystal's structure or ground state is in some doubt; see the notes after the results.", "structure": {"cell": {"a": 10.848, "b": 13.625, "c": 6.572}, "sites": [["Ga", "4a", 0, 0.1955, 0], ["Pu", "4a", 0, 0.3938, 0.3881], ["Pu", "8b", 0.1863, 0.101, 0.453], ["S", "4a", 0, 0.0403, 0.1365], ["S", "4a", 0, 0.2139, 0.6568], ["S", "8b", 0.16, 0.4775, 0.6705], ["S", "8b", 0.1635, 0.2632, 0.1684]], "relaxed_in": "r²SCAN", "starting_structure": "a calculated one from the Alexandria database"}, "values": {"filled_shells": {"Ga 4s": {"electrons_per_atom": 0.9, "centre_eV": -8.44, "lower_mark_eV": -13.9, "upper_mark_eV": -5.4}, "Ga 4p": {"electrons_per_atom": 1.6, "centre_eV": null, "lower_mark_eV": null, "upper_mark_eV": -3.0}, "Pu 6d": {"electrons_per_atom": 1.9, "centre_eV": null, "lower_mark_eV": null, "upper_mark_eV": -2.1}, "Pu 5f": {"electrons_per_atom": 5.3, "centre_eV": -0.79, "lower_mark_eV": -2.1, "upper_mark_eV": -0.2}, "S 3p": {"electrons_per_atom": 4.5, "centre_eV": -3.14, "lower_mark_eV": -4.9, "upper_mark_eV": -1.8}}, "shares_within_0.3_eV_of_the_valence_band_top_percent": {"Pu 5f": 92, "S 3p": 5, "Pu 6d": 2, "the rest": 1}, "shares_within_0.3_eV_of_the_conduction_band_bottom_percent": {"Pu 5f": 89, "Pu 6d": 4, "S 3p": 4, "Ga 4s": 1, "the rest": 1}, "shares_of_the_highest_filled_state_percent": {"Pu 5f": 85, "S 3p": 12, "Pu 6d": 2, "the rest": 1}, "shares_of_the_lowest_empty_state_percent": {"Pu 5f": 93, "Pu 6d": 6, "S 3p": 1, "the rest": 1}, "other_spins_edge_below_the_valence_band_top_eV": 1.31, "other_spins_edge_above_the_conduction_band_bottom_eV": 1.11, "top_and_bottom_have_opposite_spins": false}, "ground_state": {"method": "r²SCAN", "program": "our DFT code", "energy_above_hull_meV_per_atom": 0, "magnetic_order": "ferromagnetic"}, "notes_on_the_results": {"notes": ["Part of Ga 4p lies far down, among the s bands, which pull its lower mark down to −13.0 eV, and can pull its centre too, which comes out at −6.81 eV, so neither is given as a value.", "Part of Pu 6d lies far down, among the s bands, which pull its lower mark down to −12.9 eV, and can pull its centre too, which comes out at −5.20 eV, so neither is given as a value.", "The remaining notes are on the crystal's structure and ground state.", "The ground state's moments on plutonium are the spins alone, without the orbital moments that spin–orbit coupling brings. The real moments on plutonium, and their order, may be quite different, or they may vanish."]}, "run_times": {"this_property": ["Our DFT code, r²SCAN single point with density of states (20 atoms, 80 k-points, 441-point k-mesh for the density of states, spin-polarised): 5.0 min on 16 vCPUs (Intel Xeon)."]}}